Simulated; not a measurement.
{"material": "AlN with Sb on 4.17% of the cation sites, stress-free", "wanted": "its permittivity, stiffness and piezoelectric constants", "series": ["AlN with 2 X on cation sites, in a cell of 48 formula units, stress-free: the element X changes", "AlN with n Sb on cation sites, in a cell of 48 formula units, stress-free: the number n changes"], "method": "Plane-wave PAW DFT in our DFT code, at 0 K, in a neutral periodic cell of 48 formula units, Al46Sb2N48, with a smooth cutoff centred at 570 eV (510 in HSE06). Structures were searched with the learned potential PET-MAD, and relaxed on the forces of r²SCAN+rVV10. The cations are in one fixed quasi-random arrangement. The cell's a and c are relaxed, and it keeps its hexagonal shape. Values in r²SCAN, PBEsol, LDA and HSE06 are each relaxed again in that functional, on its own lattice. Gaps are between the last filled and the first empty level on four k-points that include Γ, after a search for lower electronic states. Optical permittivities and Born charges are by perturbation theory, on k-points that our DFT code refines. The ions' harmonic response, the stiffness and the Berry phases are by finite differences on the k-point (¼, ¼, ¼), and in HSE06 on those four points.", "definitions": "Permittivities are relative and at fixed strain, stiffnesses are at fixed field, and piezoelectric constants are the proper ones. All are those of one domain, with no part from moving walls, hopping defects or a change of phase. Axis 3 is c, from a cation to the anion that it bonds along c, and the tensors are averaged about it. d33f = e33/C33 and e31f = e31 − e33·C13/C33 are a clamped film's, kt² = e33²/(e33² + ε₀·ε33·C33), and the sound speed is the longitudinal one at open circuit. The effective polar frequency is that at which one vibration with all the Born charges' strength would give the ions' part of the permittivity. The shifts are means along axis 3, for a field or a strain along it, and linearity is tested only there. Coordinations are Hoppe's effective ones.", "known_errors": ["Mean errors of r²SCAN+rVV10 against measurements at room temperature, with marks that were set beforehand: undoped wurtzites' stiffness, 5% on 15 values (mark 10%); undoped wurtzites' piezoelectric constants, 17% on 6 values (mark 20%); undoped wurtzites' static permittivity, 8% on 5 values (mark 15%); AlScN's stiffness, 5% on 14 values (mark 10%) and 8% on 6 changes with doping (mark 50%); AlScN's piezoelectric constants e, 10% on 11 values (mark 20%) and 22% on 2 changes with doping (mark 50%); AlScN's piezoelectric constants d, 13% on 7 values (mark 30%); d33 in wurtzite alloys other than AlScN, 57% on 4 values (mark 30%), which misses; their gain in d33, 37% on 6 changes with doping (mark 50%); AlN alloys' coupling, 36% on 7 values (mark 30%) and 65% on 2 changes with doping (mark 50%), which misses; AlN alloys' sound speed, 6% on 5 values (mark 7%) and 20% on 3 changes with doping (mark 50%); AlN alloys' static permittivity, 19% on 8 values (mark 20%); wurtzites' optical permittivity, 12% on 11 values (mark 10%) and 37% on 5 changes with doping (mark 50%), which misses.", "For AlN and its alloys alone, the sizes were off by these amounts: static permittivity −35 to +15% (9 values); constants e −13 to +24% (14 values); constants d −22 to +28% (9 values); coupling −4 to +94% (7 values); stiffness −16 to +14% (19 values); optical permittivity −6 to −3% (3 values).", "Most alloys' measured values are films' or resonators', and laboratories differ by up to about half, so that error may not all be the method's. Strained films, GaN's piezoelectric constants and hosts other than AlN, GaN and ZnO weren't checked against measurements.", "Against denser k-meshes, in three alloys, the semilocal permittivities, stiffnesses and e33 moved by 0.2% at most, and the shears' e by under 2%.", "In 8 polar cells VASP, along our DFT code's patterns of shifts, differed on average by 12.6% in the ions' part of ε33, 1.2% in e33 and 0.3% in C33.", "In 12 nitride alloys, the standard deviation between two or three quasi-random arrangements was 0 to 8% in e33, 1 to 12% in d33f and 0 to 5% in ε33."], "phases": {"wurtzite": {"static_permittivity_33": {"r²SCAN+rVV10": 10.95, "r²SCAN": 10.95, "PBEsol": 12.43, "LDA": 12.06, "HSE06": 10.6}, "static_permittivity_11": {"r²SCAN+rVV10": 8.45, "r²SCAN": 8.45, "PBEsol": 9.09, "LDA": 8.88, "HSE06": 8.36}, "optical_permittivity_33": {"r²SCAN+rVV10": 4.72, "r²SCAN": 4.7, "PBEsol": 5.21, "LDA": 5.1, "HSE06": 4.58}, "optical_permittivity_11": {"r²SCAN+rVV10": 4.54, "r²SCAN": 4.53, "PBEsol": 4.96, "LDA": 4.86, "HSE06": 4.45}, "e33_C_per_m2": {"r²SCAN+rVV10": 1.07, "r²SCAN": 1.02, "PBEsol": 1.13, "LDA": 1.2, "HSE06": 1.11}, "e31_C_per_m2": {"r²SCAN+rVV10": -0.49, "r²SCAN": -0.47, "PBEsol": -0.5, "LDA": -0.52, "HSE06": -0.51}, "e15_C_per_m2": {"r²SCAN+rVV10": -0.18, "r²SCAN": -0.17, "PBEsol": -0.21, "LDA": -0.23, "HSE06": -0.19}, "d33_pm_per_V": {"r²SCAN+rVV10": 3.9, "r²SCAN": 3.7, "PBEsol": 4.6, "LDA": 4.6, "HSE06": 4.1}, "d31_pm_per_V": {"r²SCAN+rVV10": -1.7, "r²SCAN": -1.6, "PBEsol": -2.0, "LDA": -2.0, "HSE06": -1.8}, "d15_pm_per_V": {"r²SCAN+rVV10": -1.8, "r²SCAN": -1.6, "PBEsol": -2.3, "LDA": -2.4, "HSE06": -1.9}, "d33f_pm_per_V": {"r²SCAN+rVV10": 2.94, "r²SCAN": 2.8, "PBEsol": 3.35, "LDA": 3.38, "HSE06": 3.07}, "e31f_C_per_m2": {"r²SCAN+rVV10": -0.8, "r²SCAN": -0.76, "PBEsol": -0.84, "LDA": -0.89, "HSE06": -0.83}, "thickness_coupling_kt2_percent": {"r²SCAN+rVV10": 3.2, "r²SCAN": 2.9, "PBEsol": 3.3, "LDA": 3.6, "HSE06": 3.5}, "C33_GPa": {"r²SCAN+rVV10": 365, "r²SCAN": 364, "PBEsol": 338, "LDA": 354, "HSE06": 363}, "C11_GPa": {"r²SCAN+rVV10": 384, "r²SCAN": 383, "PBEsol": 355, "LDA": 372, "HSE06": 384}, "C12_GPa": {"r²SCAN+rVV10": 137, "r²SCAN": 134, "PBEsol": 132, "LDA": 140, "HSE06": 138}, "C13_GPa": {"r²SCAN+rVV10": 103, "r²SCAN": 101, "PBEsol": 103, "LDA": 108, "HSE06": 104}, "C44_GPa": {"r²SCAN+rVV10": 104, "r²SCAN": 105, "PBEsol": 94, "LDA": 98, "HSE06": 104}, "sound_speed_along_c_km_per_s": {"r²SCAN+rVV10": 10.37, "r²SCAN": 10.35, "PBEsol": 10.02, "LDA": 10.15, "HSE06": 10.35}, "gap_eV": {"r²SCAN+rVV10": 2.4, "r²SCAN": 2.44, "PBEsol": 1.97, "LDA": 2.0, "HSE06": 3.04}, "lattice_constants_A": {"r²SCAN+rVV10": [3.119, 5.048], "r²SCAN": [3.122, 5.054], "PBEsol": [3.128, 5.054], "LDA": [3.103, 5.014], "HSE06": [3.119, 5.044]}, "what_explains_them_in_r²SCAN+rVV10": {"c_over_a": 1.619, "mean_u": 0.3858, "least_and_most_buckling_of_a_column_A": [0.13, 0.63], "volume_per_cation_site_A3": 21.26, "density_g_per_cm3": 3.51, "by_element": {"Al": {"coordination": 4.0, "bond_A": 1.897, "bader_charge_e": 2.5, "born_charge_11_33_e": [2.57, 2.73], "shift_against_N_pm_per_MV_per_cm": 0.25, "shift_against_N_pm_per_percent_of_strain": 0.79}, "Sb": {"coordination": 3.1, "bond_A": 2.094, "bader_charge_e": 1.48, "born_charge_11_33_e": [2.25, 3.13], "shift_against_N_pm_per_MV_per_cm": 0.37, "shift_against_N_pm_per_percent_of_strain": 0.32}, "N": {"coordination": 3.9, "bond_A": 1.9, "bader_charge_e": -2.46, "born_charge_11_33_e": [-2.56, -2.74]}}, "largest_shear_stress_that_the_held_shape_leaves_GPa": 0.2, "effective_polar_frequency_11_33_per_cm": [651, 549], "ions'_part_of_the_permittivity_33": {"linear": 6.23, "between fields of ±1 MV/cm": 6.21}, "with_the_ions_clamped": {"e33_C_per_m2": -0.49, "C33_GPa": 442}, "ions'_part_of_e33_C_per_m2": {"linear": 1.56, "between strains of ±0.5%": 1.56}}}}, "changes": {"from": "AlN, stress-free", "the wurtzite phase's static permittivity along c": {"r²SCAN+rVV10": 1.8, "r²SCAN": 1.78, "PBEsol": 2.64, "LDA": 2.53, "HSE06": 1.45, "methods_agree_on_the_sign": "yes"}, "the wurtzite phase's e33, in C/m²": {"r²SCAN+rVV10": -0.44, "r²SCAN": -0.44, "PBEsol": -0.46, "LDA": -0.44, "HSE06": -0.42, "methods_agree_on_the_sign": "yes"}, "the wurtzite phase's d33 with its plane clamped, in pm/V": {"r²SCAN+rVV10": -0.98, "r²SCAN": -1.01, "PBEsol": -1.13, "LDA": -1.05, "HSE06": -0.95, "methods_agree_on_the_sign": "yes"}, "the wurtzite phase's thickness coupling kt², in %": {"r²SCAN+rVV10": -3.6, "r²SCAN": -3.5, "PBEsol": -4.3, "LDA": -4.3, "HSE06": -3.6, "methods_agree_on_the_sign": "yes"}, "the wurtzite phase's C33, in GPa": {"r²SCAN+rVV10": -19, "r²SCAN": -20, "PBEsol": -16, "LDA": -17, "HSE06": -18, "methods_agree_on_the_sign": "yes"}}, "r²SCAN+rVV10_structure_of_the_wurtzite_phase": {"cell_A": [[9.356, 0.0, 0.0], [0.0, 10.803, 0.0], [0.0, 0.0, 10.095]], "fractional_positions": {"Al": "0.9969 0.0012 0.0034; 0.1633 0.2541 0.0030; 0.0002 0.1676 0.2514; 0.1657 0.4178 0.2516; 0.9986 0.0000 0.4998; 0.1652 0.2537 0.4999; 0.0023 0.1661 0.7502; 0.1664 0.4178 0.7501; 0.9993 0.4995 0.0010; 0.1647 0.7455 0.0040; 0.0014 0.6669 0.2498; 0.1666 0.9168 0.2369; 0.9975 0.5004 0.5003; 0.1648 0.7477 0.4994; 0.0034 0.6657 0.7529; 0.1613 0.9140 0.7647; 0.3312 0.0012 0.9760; 0.5025 0.2532 0.0034; 0.3321 0.1681 0.2360; 0.4994 0.4144 0.2497; 0.5009 0.2524 0.4993; 0.3313 0.1717 0.7653; 0.4966 0.4134 0.7529; 0.3323 0.4993 0.0005; 0.5012 0.7464 0.9877; 0.3315 0.6655 0.2504; 0.4995 0.9178 0.2321; 0.3344 0.5012 0.5008; 0.4990 0.7491 0.5139; 0.3296 0.6676 0.7526; 0.5006 0.9193 0.7661; 0.6701 0.0023 0.0022; 0.8339 0.2489 0.0003; 0.6674 0.1663 0.2513; 0.8340 0.4135 0.2491; 0.6695 0.9973 0.4984; 0.8330 0.2490 0.5010; 0.6650 0.1664 0.7490; 0.8363 0.4120 0.7532; 0.6677 0.4989 0.9850; 0.8341 0.7516 0.9840; 0.8358 0.9192 0.2499; 0.6676 0.4954 0.5157; 0.8372 0.7513 0.5158; 0.6670 0.6663 0.7268; 0.8347 0.9212 0.7520", "Sb": "0.3382 0.9990 0.5049; 0.6690 0.6661 0.2562", "N": "0.9988 0.0033 0.1912; 0.1625 0.2533 0.1907; 0.0006 0.1669 0.4410; 0.1659 0.4195 0.4408; 0.0033 0.0007 0.6889; 0.1683 0.2507 0.6897; 0.0010 0.1667 0.9398; 0.1651 0.4184 0.9399; 0.9984 0.5005 0.1916; 0.1671 0.7468 0.1918; 0.9966 0.6668 0.4399; 0.1578 0.9120 0.4271; 0.9992 0.4996 0.6892; 0.1662 0.7516 0.6887; 0.0016 0.6631 0.9399; 0.1548 0.9097 0.9532; 0.3321 0.0012 0.1831; 0.5034 0.2501 0.1911; 0.3325 0.1784 0.4255; 0.5026 0.4191 0.4401; 0.3286 0.0026 0.7717; 0.4958 0.2473 0.6890; 0.3326 0.1790 0.9536; 0.4971 0.4167 0.9400; 0.3335 0.4991 0.1915; 0.4903 0.7497 0.1750; 0.3355 0.6681 0.4406; 0.5145 0.9051 0.4212; 0.3333 0.5008 0.6897; 0.4886 0.7586 0.7016; 0.3299 0.6645 0.9398; 0.5097 0.9148 0.9526; 0.6705 0.0015 0.1901; 0.8337 0.2484 0.1907; 0.6659 0.1651 0.4411; 0.8309 0.4162 0.4397; 0.6639 0.9991 0.6883; 0.8346 0.2468 0.6896; 0.6662 0.1681 0.9391; 0.8372 0.4135 0.9404; 0.6670 0.4888 0.1748; 0.8449 0.7569 0.1739; 0.6681 0.6649 0.5253; 0.8350 0.9137 0.4402; 0.6668 0.4866 0.7031; 0.8448 0.7564 0.7033; 0.6682 0.6652 0.9310; 0.8331 0.9217 0.9386"}}, "run_times": ["one phase's search with PET-MAD, and its r²SCAN+rVV10 relaxations in our DFT code, 2 runs (96 atoms): 230 to 397 s each on 8 vCPUs (Intel Xeon).", "r²SCAN+rVV10 relaxations and responses to fields and strains, for 1 phase, in our DFT code (96 atoms): 1,066 s on 16 vCPUs (AMD EPYC 9755).", "the phases relaxed again in r²SCAN, in our DFT code, with steps from PET-MAD (96 atoms): 68 s on 8 vCPUs (Intel Xeon).", "r²SCAN relaxations and responses to fields and strains, for 1 phase, in our DFT code (96 atoms): 1,460 s on 16 vCPUs (Intel Xeon).", "the phases relaxed again in PBEsol, in our DFT code, with steps from PET-MAD (96 atoms): 75 s on 8 vCPUs (AMD EPYC).", "PBEsol relaxations and responses to fields and strains, for 1 phase, in our DFT code (96 atoms): 692 s on 16 vCPUs (Intel Xeon).", "the phases relaxed again in LDA, in our DFT code, with steps from PET-MAD (96 atoms): 115 s on 8 vCPUs (Intel Xeon).", "LDA relaxations and responses to fields and strains, for 1 phase, in our DFT code (96 atoms): 778 s on 16 vCPUs (AMD EPYC 9755).", "HSE06 relaxations and responses to fields and strains, for 1 phase, in our DFT code (96 atoms): 5,631 s on 16 vCPUs (Intel Xeon)."]}